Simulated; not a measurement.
{"formula": "Zn2MnAl3S8", "space_group": "R-3m", "property": "lattice thermal conductivity", "of": {"temperature_K": 600}, "method": {"name": "the phonons' Boltzmann equation with three-phonon, four-phonon and isotope scattering but none by electrons or spins, and wave-like tunnelling between branches, on forces from r²SCAN", "program": "The DFT code, phono3py 4.13 and FourPhonon 1.3, with our own scripts for the force constants", "known_error": "In our test on six metals, against the lattice's part in published calculations that have the electrons' scattering, three came within 15% and three were about 2 to 4 times too high, and four carbides and nitrides that we checked for their high values were 4 to 9 times too high."}, "notes": ["The crystal is taken as perfectly ordered, and any mixing of its elements on one kind of site, as in a solid solution, would usually lower the conductivity, and greatly if their masses differ widely.", "The conductivity is a mean over directions, for the perfect lattice as it is at 0 K, whether or not that survives to this temperature.", "The force constants were fitted to the forces in 86 randomly displaced supercells, without the long-range forces of Born charges, which need a gap.", "The forces are those of the ferromagnetic state that was calculated, at 0 K. Heat that the spins carry is left out, and so is their scattering of phonons. That scattering would lower the lattice's part, above all where the spins are disordered.", "In r²SCAN the crystal has no gap, or one of under 0.1 eV. Heat that electrons carry, which is most of a good metal's, is left out, and so is their scattering of phonons. In our test, InAs, InSb and black phosphorus, whose calculated gaps are under 0.1 eV, came within 13% of their measured conductivities. Cu, TiC and θ-TaN came within 15% of the lattice's part in published calculations that have that scattering, but W was 4 times as high. Al was about 2 to 3.5 times as high as published even without it. TiN, HfN, TaC and NbC, which were checked for their high values, were 4 to 9 times as high as published lattice parts.", "The strongest bonds set the cubic forces' share, which says little of a loosely held atom.", "The carriers' medians are weighted by the heat that each mode carries, and that of the free path needn't be the product of the other two. These medians follow whichever modes still carry the heat, so more scattering can raise them.", "Branches are counted from the lowest at each wavevector.", "The phonons' mesh has 729 wavevectors, and a listed mode's share of the heat is that of all its equivalent wavevectors together. The modes nearest Γ also stand for the longer waves that the mesh misses, so their shares, and those of the lowest frequencies, depend on the mesh.", "Tunnelling between branches is in the conductivity, and is left out of the shares of the heat and of the medians.", "An element's sites are numbered in the order in which the structure lists them.", "The heat capacity and the diffusivity too are the vibrations' alone.", "The supercells' electrons are smeared by 0.2 eV, which weakens any anomaly that comes from the Fermi surface.", "Wavevectors q are in the reciprocal axes of the conventional cell.", "The remaining notes are on the crystal's structure and ground state.", "Without a U, r²SCAN can turn an insulating sulfide or selenide with moments into a metal, as r²SCAN did GaV₄S₈ in our tests, though most such metals had no gap in HSE06 either.", "r²SCAN can give a metal moments that are too large, or that the real one lacks, and can choose the wrong order."], "caution": "The crystal's structure or ground state is in some doubt; see the notes after the results.", "structure": {"cell": {"a": 7.101, "c": 17.364}, "sites": [["Zn", "6c", 0, 0, 0.3755], ["Mn", "3a", 0, 0, 0], ["Al", "9d", 0.5, 0, 0.5], ["S", "6c", 0, 0, 0.241], ["S", "18h", 0.1554, 0.8446, 0.0879]], "relaxed_in": "r²SCAN", "starting_structure": "a calculated one, made by putting other elements into a structure from the Materials Project or the Crystallography Open Database and relaxing it with the learned potential PET-OMat"}, "values": {"conductivity_W_per_m_K": 4.2, "conductivity_by_axis_W_per_m_K": {"a": 4.2, "b": 4.2, "c": 4.2}, "isotopically_pure_conductivity_W_per_m_K": 4.2, "conductivity_in_100_nm_grains_W_per_m_K": 3.0, "conductivity_by_axis_within_one_100_nm_grain_W_per_m_K": {"a": 3.0, "b": 3.0, "c": 2.9}, "frequency_below_which_heat_is_carried_in_100_nm_grains_cm-1": {"50%": 78, "90%": 200}, "percent_of_heat_by_the_lowest_three_branches_in_100_nm_grains": 72, "lattice_thermal_diffusivity_mm2_per_s": 1.9, "isochoric_heat_capacity_MJ_per_m3_K": 2.22, "heat_carriers": {"median_free_path_nm": 34, "median_speed_km_per_s": 3.7, "median_lifetime_ps": 8.6, "percent_of_heat_capacity_that_carries_half_the_heat": 0.55}, "frequency_below_which_heat_is_carried_cm-1": {"50%": 60, "90%": 174}, "percent_of_heat_by_frequency_cm-1": {"0 to 25": 8, "25 to 50": 31, "50 to 75": 23, "75 to 100": 17, "100 to 125": 4, "125 to 150": 3, "150 to 175": 4, "175 to 200": 3, "200 to 225": 2, "over 225": 5}, "percent_of_heat_by_branch": {"1": 19, "2": 35, "3": 28, "4": 2, "5": 1, "6": 0, "7 to 42": 16}, "modes_that_carry_the_most_heat": [{"branch": 3, "at": "q = (1/9, 0, 0)", "equivalent_wavevectors": 6, "frequency_cm-1": 42, "speed_km_per_s": 6.9, "lifetime_ps": 28, "percent_of_heat": 8.2}, {"branch": 2, "at": "q = (1/9, 0, 0)", "equivalent_wavevectors": 6, "frequency_cm-1": 23, "speed_km_per_s": 4.0, "lifetime_ps": 48, "percent_of_heat": 4.8}, {"branch": 3, "at": "q = (0, 0, 1/3)", "equivalent_wavevectors": 2, "frequency_cm-1": 45, "speed_km_per_s": 7.0, "lifetime_ps": 35, "percent_of_heat": 4.3}, {"branch": 2, "at": "q = (1/9, 0, 1/3)", "equivalent_wavevectors": 6, "frequency_cm-1": 36, "speed_km_per_s": 4.2, "lifetime_ps": 38, "percent_of_heat": 4.0}, {"branch": 3, "at": "q = (1/9, 0, 1/3)", "equivalent_wavevectors": 6, "frequency_cm-1": 59, "speed_km_per_s": 6.5, "lifetime_ps": 11, "percent_of_heat": 2.7}, {"branch": 1, "at": "q = (0, 1/9, 1/3)", "equivalent_wavevectors": 6, "frequency_cm-1": 35, "speed_km_per_s": 4.4, "lifetime_ps": 24, "percent_of_heat": 2.7}, {"branch": 2, "at": "q = (0, 1/9, 1/3)", "equivalent_wavevectors": 6, "frequency_cm-1": 36, "speed_km_per_s": 4.0, "lifetime_ps": 29, "percent_of_heat": 2.6}, {"branch": 2, "at": "q = (1/9, 1/9, 0)", "equivalent_wavevectors": 6, "frequency_cm-1": 44, "speed_km_per_s": 4.1, "lifetime_ps": 28, "percent_of_heat": 2.3}], "heat_capacity_weighted_anharmonic_linewidth_percent_of_frequency": 3.8, "cubic_forces_at_classical_thermal_displacements_percent_of_harmonic": 24, "four_phonon_percent_of_heat_carrying_phonons_scattering": 8, "tunnelling_percent_of_conductivity": 12}, "ground_state": {"method": "r²SCAN", "program": "dft", "energy_above_hull_meV_per_atom": 13, "magnetic_order": "ferromagnetic"}, "notes_on_the_results": {"notes": ["The conductivity would be 8% higher without four-phonon scattering, and unchanged in the relaxation-time approximation.", "Our own correction for the longest sound waves, which phono3py's mesh samples poorly, gives 13% of the conductivity.", "The grains' walls are taken to scatter every phonon. The conductivity in grains includes 0.52 W/(m K) of tunnelling, which was calculated again with the walls' scattering added to the modes' widths. The values by axis within one grain include tunnelling.", "Tunnelling isn't calculated again for the mean values without four-phonon scattering and with one isotope of each element, but is held at 0.52 W/(m K).", "By the fitted force constants, the lowest optical mode at Γ is 116 cm⁻¹, moving the atoms mostly along c, with 48% of its kinetic energy on Zn, 24% on Mn and 24% on S (21% on S2); and the lowest mode of the waves that double the cell, at q = (0, 0, 3/2), is 67 cm⁻¹, moving the atoms mostly perpendicular to c, with 50% of its kinetic energy on S (37% on S2 and 13% on S1), 26% on Al and 24% on Zn. A mode can be low because its atoms are heavy, so these shares needn't show which atom is held most loosely.", "A separate calculation of its harmonic spectrum, by frozen waves, found no imaginary mode at its own wavevectors.", "The remaining notes are on the crystal's structure and ground state.", "The Mn ions lie on a symmetry axis and, by a rough count from the net moment, may have their d level partly filled. Uniform strains that split it led to no clearly lower state, but no run started from a Jahn–Teller distortion that alternates from ion to ion. So r²SCAN could have missed a gap that needs such a distortion, or an order of the orbitals or charges.", "The ground state's Fermi level lies about 0.4 eV below a gap of about 0.4 eV, with 1 hole between them for every 14 atoms."]}, "run_times": {"this_property": ["Drawing of randomly displaced supercells: 2 s on 4 vCPUs (AMD EPYC).", "r²SCAN single point, 90 runs (spin-polarised): from 17 s (42 atoms, 24 k-points) to 97 s (70 atoms, 40 k-points) on 16 vCPUs (AMD EPYC), summing to 55 min.", "phono3py and FourPhonon, phonon Boltzmann transport with three-phonon scattering and randomly sampled four-phonon processes, after a fit of force constants to given forces (14 atoms, 729 three-phonon q-points): 4.2 min on 16 vCPUs (AMD EPYC).", "Together these used 16 vCPU-hours."]}}